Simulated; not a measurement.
{"property": "migration barrier of a dopant or an impurity", "host": "Al2O3", "host_structure": "corundum", "guest": "Mn", "defect": "interstitial Mn", "charge": 3, "unpaired_electrons": 2, "choice_of_charge": "A rough first look in r²SCAN tried the charges +3, +2, +1 and 0. This one was taken as the lowest of those over part of the gap. It needn't be the stable one at a given Fermi level.", "definition": "The highest point of the lowest path that was found on which the guest can travel without end in at least one direction, counted from the defect's lowest form (a form is a relaxed local minimum), at a fixed charge and spin. As for diffusion in equilibrium, the path needn't pass through that form, though a guest that starts there has to get out of it first. The guest may take a host atom's site while that atom stays beside it (within 3.3 Å for the lowest form, unless the path has a lower one, and about 4.7 Å on the way, or 0.3 Å more in the larger cell). It leaves out the energy to form the defect, and any trapping at others.", "method": "Plane-wave PAW DFT in our DFT code, on the host's r²SCAN lattice, with the supercell fixed and all atoms free. Forms were relaxed from many starts and joined by climbing-image elastic bands, in r²SCAN at 420 eV, in 80 sites with one mean-value k-point. The search then went on from its low forms and hops in 270 sites with the Γ point. In all it took 214 relaxations and 201 bands in r²SCAN. r²SCAN's barrier is from single points on the deciding structures, at 520 eV with one mean-value k-point. HSE06's adds to each of those the change from r²SCAN to HSE06 in the 80-site cell, where both relaxed the forms and the bands. HSE06 had no search of its own. The number of unpaired electrons was held, and a path on which it changes could be lower. A charged cell has a uniform background, and no correction, which would nearly cancel in a barrier. There is no zero-point, thermal, spin–orbit or added dispersion term.", "known_errors": "Against measured barriers of interstitials, r²SCAN missed 13 in covalent semiconductors, mostly silicon, by 0.11 eV on average (at worst 0.75 too low); 5 of H, Li and He in TiO₂, SnO₂ and In₂O₃ by 0.42 eV on average (at worst 1.15 too low); and 10 loosely measured ones, most in nitrides, by 0.43 eV on average (at worst 1.15 too low). HSE06 did about as well. None was of a halogen or in HfO₂, ZrO₂ or Al₂O₃, and a measured barrier can include trapping or be along a harder direction. The search can miss a lower form or path. A second one, with other random starts and twice the effort, moved 3 of 97 barriers by over 0.1 eV. VASP, on the same structures, came within 0.02 eV of 18 r²SCAN barriers of closed-shell defects in hosts with a gap, on average, and 0.11 at worst.", "doubts": ["Some of these results are doubtful; see the notes after them."], "migration_barrier_eV": {"r2SCAN": 3.64, "HSE06": 3.58}, "r2SCAN_barrier_is_for_travel": "in all three dimensions", "directions": {"about": "These are r²SCAN's as relaxed, and those by extent count from form A. Directions and planes are in the conventional cell, and stand for their equivalents, which together may span more dimensions than one path does. All but the lowest had a lighter search, and so are upper bounds.", "r2SCAN_barriers_by_extent_of_travel_eV": {"in all three dimensions": 3.64}}, "path": {"about": "Structures and energies here are r²SCAN's as relaxed, before the final single points, and energies count from form A. A letter stands for all of a form's copies by symmetry, and a hop may be taken either way. Up to five of the lowest forms are listed, with those on the path. Other atoms than those named may lie well off their sites.", "forms": {"A": {"r2SCAN_energy_eV": 0.0, "is": "Mn between the sites. Nearest to the guest are 6 O at 1.90 Å and 2 Al at 2.27 Å."}, "B": {"r2SCAN_energy_eV": 0.26, "is": "Mn 0.4 Å from a site of Al, with a displaced Al atom 2.2 Å from it. Nearest to the guest are 6 O at 1.85 to 2.00 Å and 1 Al at 2.23 Å."}, "C": {"r2SCAN_energy_eV": 0.6, "is": "Mn on a site of Al, with a displaced Al atom 2.8 Å from it. Nearest to the guest are 6 O at 1.89 to 2.04 Å."}, "D": {"r2SCAN_energy_eV": 1.36, "is": "Mn 0.5 Å from a site of Al, with a displaced Al atom 2.3 Å from it. Nearest to the guest are 3 O at 1.81 Å and 3 O at 2.11 Å."}, "E": {"r2SCAN_energy_eV": 1.62, "is": "Mn between the sites. Nearest to the guest are 6 O at 1.87 to 1.93 Å and 2 Al at 2.27 to 2.28 Å."}, "F": {"r2SCAN_energy_eV": 1.78, "is": "Mn 0.3 Å from a site of Al, with a displaced Al atom 2.2 Å from it. Nearest to the guest are 6 O at 1.86 to 2.01 Å and 1 Al at 2.24 Å."}, "G": {"r2SCAN_energy_eV": 3.41, "is": "Mn between the sites, with a displaced Al atom 2.5 Å from it. Nearest to the guest are 2 O at 1.73 Å and 2 O at 2.09 Å."}}, "hops": [{"hop": 1, "between": ["B", "F"], "largest_moves": "Al by 1.5 Å", "r2SCAN_energies_along_it_eV": [0.26, 1.15, 2.01, 1.89, 1.78]}, {"hop": 2, "between": ["F", "G"], "largest_moves": "Mn by 1.3 Å", "r2SCAN_energies_along_it_eV": [1.78, 2.44, 3.64, 3.49, 3.41], "is_the_highest": true, "its_moments_or_occupations_change_on_the_way": true}], "a_sequence_of_hops_that_repeats": [1, 2, 2, 1, 1, 2, 2, 1], "at_the_highest_saddle": "Nearest to the guest are 4 O at 1.74 to 2.10 Å.", "r2SCAN_top_of_the_lowest_path_found_that_passes_through_A_as_relaxed_eV": 3.72}, "other_spins_with_energies_over_this_lowest_form": [{"unpaired_electrons": 4, "lowest_form_eV": {"r2SCAN": 0.15, "HSE06": -0.11}, "top_of_its_path_eV": {"r2SCAN": 2.45, "HSE06": 2.16}}], "r2SCAN_as_relaxed_by_sites_in_the_supercell_eV": {"80": 3.67, "270": 3.64, "80, for the larger cell's form and saddle": 3.77}, "structures": {"about": "The cells are the host's r²SCAN ones. The atoms are those within 4.5 Å of the guest, in Å from it, as r²SCAN relaxed them. The saddle needn't lie beside the lowest form.", "space_group": "R-3c (167)", "conventional_cell_ang": [[4.759, 0.0, 0.0], [-2.379, 4.121, 0.0], [0.0, 0.0, 12.995]], "supercell_ang": [[-7.138, -12.364, 0.0], [-7.138, 12.364, 0.0], [0.0, -8.242, -12.995]], "lowest_form": ["Mn 0.00 0.00 0.00", "O 0.76 1.39 -1.06", "O 0.82 -1.35 -1.06", "O -0.76 -1.39 1.06", "O -0.82 1.35 1.06", "O 1.58 0.04 1.06", "O -1.58 -0.04 -1.06", "Al 0.00 0.00 2.27", "Al 0.00 0.00 -2.27", "Al -2.48 -1.40 0.25", "Al -0.03 -2.85 -0.25", "Al -2.46 1.45 -0.25", "Al 0.03 2.85 0.25", "Al 2.46 -1.45 0.25", "Al 2.48 1.40 -0.25", "O -1.66 -2.61 -1.08", "O -3.09 0.13 1.08", "O 1.66 2.61 1.08", "O 1.43 -2.74 1.08", "O 3.09 -0.13 -1.08", "O -1.43 2.74 -1.08", "O -0.76 -1.27 -3.31", "O 1.48 -0.03 -3.31", "O -1.48 0.03 3.31", "O 0.71 -1.29 3.31", "O 0.76 1.27 3.31", "O -0.71 1.30 -3.31", "Al -2.42 -1.42 -2.46", "Al 2.44 -1.38 -2.46", "Al 0.02 -2.80 2.46", "Al -2.44 1.38 2.46", "Al 2.42 1.42 2.46", "Al -0.02 2.81 -2.46", "O -3.82 -1.36 -1.09", "O -0.73 -3.99 1.09", "O -3.09 2.63 1.09", "O 0.73 3.99 -1.09", "O 3.09 -2.63 -1.09", "O 3.82 1.36 1.09", "O -3.31 -2.76 1.09", "O 0.74 -4.24 -1.09", "O 4.04 -1.49 1.09", "O -4.04 1.49 -1.09", "O -0.74 4.24 1.09", "O 3.31 2.76 -1.09"], "highest_saddle": ["Mn 0.00 0.00 0.00", "O -0.86 -0.50 1.42", "O 0.04 1.01 -1.45", "O 1.36 0.85 1.03", "O 0.03 -1.75 -1.16", "Al 0.89 -0.44 -2.19", "O -2.20 -0.33 -1.15", "O 1.44 -1.71 1.17", "Al 0.78 -0.56 2.49", "O -0.87 2.37 1.08", "Al -1.73 1.00 1.90", "O 2.43 -0.33 -1.26", "Al -1.66 1.04 -2.39", "Al 0.79 2.39 1.91", "Al -1.67 -1.83 -2.00", "Al 3.07 0.91 0.15", "Al 0.80 -3.11 0.24", "Al -1.71 -1.96 1.98", "Al 0.82 2.49 -2.05", "O -0.10 1.01 3.20", "O -0.71 -0.49 -3.31", "O 2.42 2.20 -1.17", "O -2.36 2.29 -1.26", "O -0.88 -3.27 1.03", "O -3.32 0.86 1.12", "O -0.20 -1.85 3.33", "O 1.55 0.91 -3.37", "O -3.27 -1.68 1.06", "Al -3.85 -0.37 -0.30", "O 0.03 3.82 -1.12", "Al -1.65 3.61 -0.32", "O 2.21 -3.13 -1.14", "O -2.40 -0.41 3.23", "O 1.60 -1.74 -3.29", "O 2.41 -0.53 3.24", "Al 3.13 -1.81 1.88", "O -0.65 2.34 -3.36", "O 4.01 -0.43 1.00", "Al 0.77 -3.26 -2.47", "O 1.68 3.70 1.02", "O -2.52 -3.18 -1.13", "Al 3.25 0.95 -2.50", "Al 3.25 -1.85 -1.97"]}, "notes_on_the_results": {"doubts": ["If the spin changes on the way, to 4 unpaired electrons, the barrier in r²SCAN could be as low as 2.45 eV. The crossing between the spins wasn't calculated.", "In HSE06 the form with 4 unpaired electrons is 0.11 eV lower, and its own barrier is 2.27 eV."]}, "warnings_in_any_run_including_those_set_aside": {"cutoff_below_recommended": "The cutoff of 420 eV is below the recommended 500 eV.", "changed_orbitals": "An atom's p, d or f electrons moved to other orbitals or atoms between two SCF runs.", "changed_spin": "The magnetic moment of an atom or the cell changed by 0.4 Bohr magnetons between two SCF runs.", "neb_electronic_states": "The barrier may be based on energies from two different electronic states.", "neb_end_point": "The first end point is at least 1.280 eV higher than another geometry on the same side of the energy maximum, so the barrier from this end point is underestimated."}, "run_times": ["a first look at one charge, with several r²SCAN relaxations side by side, in our DFT code (81 atoms): 253 s on 16 vCPUs (AMD EPYC).", "a stretch of the search, which is many r²SCAN relaxations and elastic bands, in our DFT code, 8 runs (81 to 271 atoms): 1,766 to 6,772 s each on 16 vCPUs (AMD EPYC).", "r²SCAN single point, in our DFT code, 9 runs (81 atoms): 10 to 18 s each on 16 vCPUs (AMD EPYC).", "r²SCAN single point, at the higher cutoff and on the finer mesh, in our DFT code, 6 runs (271 atoms): 70 to 235 s each on 16 vCPUs (AMD EPYC).", "relaxations in r²SCAN and then in HSE06, in our DFT code, 2 runs (81 atoms): 115 to 144 s each on 16 vCPUs (AMD EPYC).", "elastic bands in r²SCAN and then in HSE06, with their ends' relaxations, in our DFT code, 4 runs (81 atoms): 396 to 1,184 s each on 16 vCPUs (AMD EPYC, Intel Xeon).", "HSE06 single point, in our DFT code, 2 runs (81 atoms): 57 to 81 s each on 16 vCPUs (AMD EPYC)."]}